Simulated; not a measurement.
{"formula": "As2Po", "space_group": "P-3m1", "property": "relaxed structure and formation energy", "method": {"name": "r²SCAN+rVV10", "program": "our DFT code", "known_error": "On layered crystals in our tests, it missed measured formation enthalpies by 0.08 eV per atom and volumes by 1.9% on average."}, "notes": ["The values with spin–orbit coupling rest on a further run, with no atom moved. All the others leave it out. In our tests on six compounds, our DFT code and VASP differed by 0.01 eV per atom on average in the coupling's effect on the formation energy.", "The hull is built from a list of measured and predicted phases of these elements, in the same method. Most of those were relaxed by a learned potential and then loosely by DFT, which in a few left the potential's cell as it was.", "Without spin–orbit coupling, which lowers free atoms of Tl, Pb, Bi and Po, the cohesive energy is too high.", "The density takes Po's mass number as 209.", "The states at the Fermi level are averaged over about 0.1 eV.", "A label such as As1 counts that element's sites, in the structure's order.", "Our list of phases has no other structure of this formula, so none was compared.", "Nearly all the compounds of Po from which the hull is built are copies of like elements' compounds, so a missing competing phase is likelier than usual.", "Polonium has no stable isotope, so this crystal is radioactive."], "caution": "Some of these results are doubtful; see the notes after them.", "values": {"formation_energy_eV_per_atom": 0.103, "energy_above_hull_meV_per_atom": 111, "cohesive_energy_eV_per_atom": 2.75, "band_gap_eV": 0.0, "states_at_fermi_level_per_eV_per_atom": 0.09, "unenhanced_sommerfeld_coefficient_mJ_per_K2_per_mol_of_atoms": 0.22, "density_g_per_cm3": 7.67, "volume_Å3_per_atom": 25.89, "magnetic_order": "none", "formation_energy_with_spin_orbit_eV_per_atom": 0.12, "band_gap_with_spin_orbit_eV": 0.0, "states_at_fermi_level_with_spin_orbit_per_eV_per_atom": 0.09, "dimensions_of_bonding": 2, "is_polar": false, "nearest_neighbours_Å": {"As–As": 2.6, "As–Po": 2.87}, "neighbours": {"As1": "3 As at 2.60 Å and 3 Po at 3.40 Å", "As2": "6 Po (3 at 2.87 and 3 at 3.05 Å)", "As3": "6 As (3 at 2.60 and 3 at 3.08 Å)", "Po1": "6 As at 3.05 Å [PoAs₆ octahedron, angles 82 to 98°]", "Po2": "6 As (3 at 2.87 and 3 at 3.40 Å) [PoAs₆ octahedron, uneven bonds, angles 72 to 99°]"}, "lowest_mixture_of_other_formulas": [{"formula": "As", "share_of_atoms": 0.667}, {"formula": "Po", "space_group": "P3_221", "share_of_atoms": 0.333, "formation_energy_eV_per_atom": -0.024, "lies_below_the_elements_reference": true, "structure_is_by_analogy": true}], "energy_above_that_mixture_meV_per_atom": 111}, "structure": {"cell": {"a": 4.001, "c": 16.811}, "sites": [["As", "2c", 0, 0, 0.3682], ["As", "2d", "1/3", "2/3", 0.1183], ["As", "2d", "1/3", "2/3", 0.4395], ["Po", "1a", 0, 0, 0], ["Po", "2d", "1/3", "2/3", 0.78]], "relaxed_in": "r²SCAN+rVV10", "before_relaxation": {"source": "a guess, made by putting other elements into a structure that a learned potential had relaxed, and scaling its cell", "space_group": "P-3m1", "cell": {"a": 4.17, "c": 17.47}, "sites": [["As", "2c", 0, 0, 0.3403], ["As", "2d", "1/3", "2/3", 0.1016], ["As", "2d", "1/3", "2/3", 0.4289], ["Po", "1a", 0, 0, 0], ["Po", "2d", "1/3", "2/3", 0.8151]]}}, "notes_on_the_results": {"notes": ["DFT reaches this structure both by itself and after a learned potential has taken the relaxation's first steps. No distortion of lower symmetry was looked for, except any that an order of spins or orbitals brings, so the crystal may be unstable against one.", "The crystal's relaxation moved far from the starting structure.", "Through its 6 As, Po1 shares edges with 12 Po, and corners with 6 Po (Po–As–Po 176°). Through its 6 As, Po2 shares edges with 9 Po, and corners with 3 Po (Po–As–Po 176°).", "The strongest bonds, judged by their lengths, form layers, and the shortest contact between those is As–As at 3.08 Å.", "The formation energy is relative to grey As and simple cubic Po.", "No moments survive from a start with parallel spins.", "It has no gap, as the valence and conduction bands overlap, by at least 0.41 eV.", "With spin–orbit coupling it has no gap, as the valence and conduction bands overlap by at least 0.07 eV. Without it there is none, as they overlap by at least 0.41 eV. The two overlaps come from different k-points, so a change in them needn't all be the coupling's."]}, "run_times": {"relaxation_and_ground_state": ["The learned potential PET-MAD, first guess at the structure, which DFT may not use (9 atoms): 11 s on 4 vCPUs (Intel Xeon).", "Our DFT code, r²SCAN+rVV10 single point, 3 runs (9 atoms): from 23 s (225 k-points, light settings) to 50 s (36 k-points, spin-polarised) on 4 vCPUs (Intel Xeon), summing to 2.0 min.", "Our DFT code, r²SCAN+rVV10 single point (9 atoms, 225 k-points, spin-polarised, light settings): 9 s on 16 vCPUs (Intel Xeon).", "Our DFT code, r²SCAN+rVV10 relaxation, 4 runs (9 atoms): from 56 s (441 k-points, 4 steps) to 2.8 min (200 k-points, 22 steps) on 16 vCPUs (Intel Xeon), summing to 7.9 min.", "Our DFT code, r²SCAN+rVV10 relaxation, 2 runs (9 atoms, 36 k-points): 88 s (6 steps) and 2.5 min (10 steps) on 4 vCPUs (Intel Xeon).", "Our DFT code, r²SCAN+rVV10 single point with band energies, 3 runs (9 atoms, 225 k-points): from 16 s (bands at 82 k-points) to 48 s (bands at 340 k-points) on 16 vCPUs (Intel Xeon), summing to 87 s.", "Our DFT code, r²SCAN+rVV10 single point with band energies (9 atoms, 225 k-points, bands at 23 k-points): 44 s on 4 vCPUs (Intel Xeon).", "Our DFT code, r²SCAN+rVV10 single point with density of states (9 atoms, 98 k-points, 784-point k-mesh for the density of states): 14 s on 16 vCPUs (Intel Xeon).", "Our DFT code, r²SCAN+rVV10+SOC single point with density of states (9 atoms, 98 k-points, 784-point k-mesh for the density of states): 3.1 min on 16 vCPUs (Intel Xeon).", "Our DFT code, r²SCAN+rVV10+SOC single point with band energies (9 atoms, 98 k-points, bands at 11 k-points): 71 s on 16 vCPUs (Intel Xeon).", "Together these used 4.2 vCPU-hours."]}}